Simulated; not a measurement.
{"formula": "PrScGe", "space_group": "I4/mmm", "property": "magnetic moments under pressure", "method": {"name": "r²SCAN, from cells of slightly less and more volume with the shape and atoms relaxed, at 0 K", "program": "our DFT code", "known_error": "In our tests of r²SCAN on three strongly magnetic metals, the net moment's fall with pressure was within 12% of the measured one in two of them, but three times too small in YFe₂, and in 29 crystals whose d ln m/d ln V was 1 or more, another meta-GGA found no magnetic order in half, and typically differed by a factor of two in the rest; none of those tests used our PAW files with 4f in the core."}, "notes": ["The remaining notes are on the crystal's structure and ground state.", "Pr is calculated as trivalent, with its 4f electrons held in the core, so their moment and levels are left out. Its PAW file is pslibrary's, regenerated with an added f projector that was set by agreement with VASP.", "r²SCAN can give a metal moments that are too large, or that the real one lacks, and can choose the wrong order."], "structure": {"cell": {"a": 4.337, "c": 16.121}, "sites": [["Pr", "4e", 0, 0, 0.1772], ["Sc", "4c", 0, 0.5, 0], ["Ge", "4e", 0, 0, 0.3795]], "relaxed_in": "r²SCAN", "starting_structure": "a calculated one from the Materials Project"}, "values": {"log_moment_slope_with_log_volume": 0.1, "hydrostatic_bulk_modulus_GPa": 69.4}, "ground_state": {"method": "r²SCAN", "program": "our DFT code", "energy_above_hull_meV_per_atom": 0, "magnetic_order_without_4f_moments": "ferromagnetic"}, "notes_on_the_results": {"notes": ["With 2% less and more volume (steps of 0.02 in ln V), and the shape and atoms relaxed, in the same magnetic order, the pressure changes by +1.44 and −1.33 GPa, which is a bulk modulus of 69.4 GPa. Each 1% of volume changes a by 0.35% and c by 0.31%.", "The integral of the spin density's size, which is 0.39 μB per atom, changes by −0.29% when squeezed and by +0.10% when stretched, so d ln m/d ln V is 0.10. The net moment changes by +0.003 and −0.005 μB per formula unit."]}, "run_times": {"this_property": ["Our DFT code, r²SCAN relaxation in a fixed cell, 5 runs (6 atoms, 576 k-points, spin-polarised): from 14 s (2 steps) to 19 s (3 steps) on 16 vCPUs (AMD EPYC), summing to 82 s."]}}